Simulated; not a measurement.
{"formula": "ZrCo3B2", "space_group": "P6/mmm", "property": "orbital make-up of the electronic states", "method": {"name": "r²SCAN, with Löwdin's projections of the states", "program": "our DFT code", "known_error": "In our tests on 61 crystals, our DFT code and VASP agreed within 0.05 eV on a centre and 1 point on a share nine times in ten, but another choice of orbitals often changes a share by 10 to 60% of itself, and typically moves a centre by 0.1 eV, or by 0.3 for an early metal's d and 0.7 for a metal's p."}, "notes": ["Our DFT code projects the states on free atoms' orbitals, made orthogonal by Löwdin's method, and our own script averages over energy, so counts and shares are approximate.", "A shell's centre is the mean energy of the middle 80% of its filled states, over all its element's atoms, and its marks are the means around their 10% and 90% points. Its count includes its share of the bonds, so a formally empty shell has one too.", "Energies are from the Fermi level, and states are counted down to −12 eV, or −17 for Zr 4d and B 2p. A shell may have gaps between its marks, so its centre is a mean and needn't be a level. Weight in a distant band can pull a mark far out, and the centre too.", "Densities of states are of both spins, and are converged to about 5%, except beside narrow peaks and in dips. Those at the Fermi level are averaged over about 0.1 eV, so beside a steep edge they take in its tail.", "The rest of the states lies in shells that aren't named, such as most elements' outer s, or in no orbital, as between the atoms. Most metals' empty p shells aren't projected on, so their neighbours' counts and shares take in part of that weight.", "The remaining notes are on the crystal's structure and ground state.", "A real form can lie above another if it is made at high pressure or temperature. DFT can also misrank two forms, as r²SCAN puts rutile above anatase, and hcp Co above bcc.", "r²SCAN puts the magnetic metals Cr, Fe and Co too low in energy beside many of their compounds, so one that has been made can seem unstable, most of all where that element is among its competing phases."], "caution": "The crystal's structure or ground state is in some doubt; see the notes after the results.", "values": {"filled_shells": {"Zr 4d": {"electrons_per_atom": 3.0, "centre_eV": -3.02, "lower_mark_eV": -6.8, "upper_mark_eV": -1.0}, "Co 3d": {"electrons_per_atom": 7.8, "centre_eV": -2.32, "lower_mark_eV": -4.7, "upper_mark_eV": -0.7}, "B 2p": {"electrons_per_atom": 2.6, "centre_eV": -4.32, "lower_mark_eV": -7.1, "upper_mark_eV": -1.7}}, "states_at_the_fermi_level_per_eV_per_atom": 0.49, "mean_states_per_eV_per_atom_in_ranges_from_the_fermi_level": {"−1.5 to 0 eV": 1.03, "−0.3 to 0 eV": 0.46, "0 to 0.3 eV": 0.47, "0 to 1.5 eV": 0.65}, "shares_at_the_fermi_level_percent": {"Co 3d": 59, "Zr 4d": 25, "B 2p": 10, "the rest": 6}, "states_at_the_fermi_level_per_eV_per_atom_of_its_element": {"Zr 4d": 0.75, "Co 3d": 0.57, "B 2p": 0.15}}, "structure": {"cell": {"a": 4.834, "c": 3.008}, "sites": [["Zr", "1a", 0, 0, 0], ["Co", "3g", 0.5, 0, 0.5], ["B", "2c", "1/3", "2/3", 0]], "relaxed_in": "r²SCAN", "starting_structure": "a calculated one from the Materials Project"}, "ground_state": {"method": "r²SCAN", "program": "our DFT code", "energy_above_hull_meV_per_atom": 57, "magnetic_order": "none"}, "notes_on_the_results": {"notes": ["Within 1.5 eV of the Fermi level the density of states, per eV and atom and averaged over about 0.1 eV, is highest (1.60) at −1.30 eV. It stays above half of that from −2.93 to −0.58 eV. Within 1.5 eV of the Fermi level it is lowest (0.44) at −0.20 eV.", "The remaining notes are on the crystal's structure and ground state.", "Another structure of this formula, one from the Materials Project in space group R-3m, lies 10 meV per atom below the crystal."]}, "run_times": {"this_property": ["Our DFT code, r²SCAN single point with density of states (6 atoms, 972 k-points, 5,632-point k-mesh for the density of states): 19 s on 4 vCPUs (AMD EPYC)."]}}